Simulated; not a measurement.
{"formula": "AgBiSe2", "space_group": "R-3m", "property": "band gap", "method": {"name": "HSE06, without phonons or spin–orbit coupling, but for the values that name the coupling", "program": "dft", "known_error": "In our tests on 56 compounds of Tl, Pb or Bi, HSE06 without spin–orbit coupling missed the measured gap by 0.5 eV on average, and was usually too wide."}, "notes": ["HSE06's band edges were sought on its k-mesh, at points where the ground state's bands lie at or near their edges, and where its own levels pointed to a narrower gap. So a place that symmetry doesn't fix is usually taken from those bands, and is only rough.", "The change that spin–orbit coupling makes to the gap is from HSE06 made self-consistent with it.", "The gap with the coupling is the one to compare with measurement.", "In our tests on 16 gaps under 4 eV, HSE06 with the coupling was 0.2 eV narrower than measured on average, and it can be 1 eV narrower in an ionic crystal.", "Coordinates of k are in the reciprocal axes of the conventional cell.", "The remaining notes are on the crystal's structure and ground state.", "A measured crystal that otherwise matches it is reported with a distortion to a lower symmetry, which the calculated one lacks."], "caution": "The crystal's structure or ground state is in some doubt; see the notes after the results.", "structure": {"cell": {"a": 4.171, "c": 19.793}, "sites": [["Ag", "3a", 0, 0, 0], ["Bi", "3b", 0, 0, 0.5], ["Se", "6c", 0, 0, 0.2538]], "relaxed_in": "r²SCAN", "starting_structure": "a calculated one from the Materials Project"}, "values": {"band_gap_eV": 0.72, "gap_type": "indirect", "valence_top_at": "near k = (0.21, 0.21, 0)", "conduction_bottom_at": "zone-boundary point k = (0, 0, 1.5)", "least_direct_gap_eV": 1.39, "least_direct_gap_at": "near k = (0.03, 0.02, 1.49)", "band_gap_with_spin_orbit_eV": 0.39, "least_direct_gap_with_spin_orbit_eV": 0.96}, "measured": ["The measured band gap is 0.6 eV, at an unstated temperature, for the crystal whose published structure has space group P-3m1 (quoted by Feng et al., Physical Review B, 2019).", "A measured gap includes the effects of vibrations and of spin–orbit coupling, which usually narrow it, and an optical one is lower again by the exciton's binding. Where the gap is indirect, a value that isn't said to be direct or indirect may be the lowest direct gap."], "ground_state": {"method": "r²SCAN", "program": "dft", "energy_above_hull_meV_per_atom": 0, "band_gap_eV": 0.5, "band_gap_with_spin_orbit_eV": 0.22, "magnetic_order": "none"}, "notes_on_the_results": {"notes": ["The remaining notes are on the crystal's structure and ground state.", "Learned potentials relaxed some other structures of this formula and put them higher, and DFT didn't calculate them, so one may still be lower."]}, "run_times": {"this_property": ["HSE06 single point with band energies, 2 runs (4 atoms): 14 s (32 k-points, bands at 2 k-points) and 81 s (196 k-points, bands at 7 k-points) on 16 vCPUs.", "HSE06 single point (4 atoms, 196 k-points): 19 s on 16 vCPUs (Intel Xeon).", "HSE06+SOC single point with band energies (4 atoms, 32 k-points, bands at 2 k-points): 61 s on 16 vCPUs (AMD EPYC).", "Together these used 47 vCPU-minutes."]}}